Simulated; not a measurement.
{"formula": "BaZnCrF7", "space_group": "P2_1/c", "property": "band gap and magnetic moments under pressure", "method": {"name": "r²SCAN+U (U = 1 eV on Cr), from cells of slightly less and more volume with the shape and atoms relaxed, at 0 K", "program": "dft", "known_error": "In our tests of r²SCAN on nine mostly stiff crystals without moments, the gap's dE/d ln V was on average 1.0 eV from the measured one and its dE/dP 7 meV per GPa, though a soft crystal's error per GPa can be many times that, and those tests say nothing of a magnet's slopes."}, "notes": ["The remaining notes are on the crystal's structure and ground state.", "In our tests on five chlorides and bromides, the gap in r²SCAN with a U was up to 1.5 eV too narrow. We have tested no fluoride, whose gap may be several eV too narrow.", "r²SCAN+U can choose the wrong magnetic order, or give one to a crystal that really has none."], "caution": "Some of these results are doubtful; see the notes after them.", "values": {"gap_slope_with_pressure_meV_per_GPa": 9.5, "gap_slope_with_log_volume_eV": -0.63, "least_direct_gap_slope_with_log_volume_eV": -0.62, "log_moment_slope_with_log_volume": 0.02, "hydrostatic_bulk_modulus_GPa": 66.2}, "structure": {"cell": {"a": 5.556, "b": 9.862, "c": 9.541, "beta": 93}, "sites": [["Ba", "4e", 0.2412, 0.1804, 0.0014], ["Zn", "4e", 0.1947, 0.6016, 0.8113], ["Cr", "4e", 0.305, 0.6132, 0.1869], ["F", "4e", 0.0228, 0.7058, 0.248], ["F", "4e", 0.1138, 0.5439, 0.6241], ["F", "4e", 0.1386, 0.0489, 0.6291], ["F", "4e", 0.2395, 0.692, 0.0019], ["F", "4e", 0.3868, 0.5424, 0.3653], ["F", "4e", 0.3924, 0.0548, 0.3778], ["F", "4e", 0.4753, 0.7235, 0.7462]], "relaxed_in": "r²SCAN+U (U = 1 eV on Cr)", "starting_structure": "a calculated one from the Materials Project"}, "ground_state": {"method": "r²SCAN+U", "program": "dft", "energy_above_hull_meV_per_atom": 1, "band_gap_eV": 4.02, "magnetic_order": "ferromagnetic", "kind_of_order_is_decided_in_this_method": false}, "notes_on_the_results": {"notes": ["With 2% less and more volume (steps of 0.02 in ln V), and the shape and atoms relaxed, in the same magnetic order, the pressure changes by +1.41 and −1.24 GPa, which is a bulk modulus of 66.2 GPa. Each 1% of volume changes a by 0.42%, b by 0.32% and c by 0.27%, and the angles too.", "The r²SCAN+U gap changes by +14 meV when squeezed and by −12 meV when stretched, so dE/d ln V is −0.63 eV and dE/dP is 9.5 meV per GPa.", "The gap stays direct, so the least direct gap has nearly the same slope.", "The integral of the spin density's size, which is 0.31 μB per atom, changes by −0.05% when squeezed and by +0.05% when stretched, so d ln m/d ln V is 0.02. The net moment doesn't change.", "A slope of under 1 eV in the volume is within the method's error, so even its sign is unsure.", "The remaining notes are on the crystal's structure and ground state.", "The magnetic order is undecided, since the lowest states are too close to rank with confidence.", "The gap depends on the order: in r²SCAN+U and on the same k-points, another state, with opposed spins and no net moment, has a gap that is 0.06 eV wider."]}, "run_times": {"this_property": ["r²SCAN+U relaxation in a fixed cell, 7 runs (40 atoms, 84 k-points, spin-polarised): from 96 s (4 steps) to 3.9 min (5 steps) on 16 vCPUs, summing to 21 min.", "r²SCAN+U single point with band energies, 3 runs (40 atoms, 84 k-points, spin-polarised): from 65 s (bands at 78 k-points) to 3.9 min (bands at 79 k-points) on 16 vCPUs, summing to 6.1 min.", "Together these used 7.1 vCPU-hours."]}}